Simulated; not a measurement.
{"formula": "CaEu2NbO6", "space_group": "P2_1/c", "property": "Bader charges", "method": {"name": "r²SCAN, with Bader's analysis of the density", "program": "our DFT code", "known_error": "In our tests on over 100 crystals, our DFT code's and VASP's mean charges of an element differed by 0.01 e in the median, and by about 0.3 e at most, in perchlorates, where our DFT code's match a calculation with all the electrons."}, "notes": ["A Bader charge is not an oxidation state: in a salt it's usually smaller, and in an alloy it also counts how the atoms share the space.", "Our own script averages the atoms' charges, and gives any maximum of the density on a bond between two like atoms of a non-metal or metalloid to those atoms.", "Electrons between the atoms, as in an electride, count as an atom's unless the density has a maximum there.", "The remaining notes are on the crystal's structure and ground state.", "r²SCAN can make the volume of a compound of divalent Eu 5% too small. It also binds trivalent Eu too weakly, by about 0.6 eV for each Eu atom beyond its usual error, in our test against measurement.", "r²SCAN can choose the wrong magnetic order in a metal."], "caution": "The crystal's structure or ground state is in some doubt; see the notes after the results.", "values": {"mean_charges_e": {"Ca": 1.56, "Eu": 1.87, "Nb": 2.85, "O": -1.36}, "mean_basin_volumes_Å3": {"Ca": 11.1, "Eu": 16.5, "Nb": 8.8, "O": 13.9}}, "structure": {"cell": {"a": 5.656, "b": 5.922, "c": 9.89, "beta": 124.55}, "sites": [["Ca", "2a", 0, 0, 0], ["Eu", "4e", 0.2316, 0.0566, 0.7455], ["Nb", "2d", 0.5, 0, 0.5], ["O", "4e", 0.1607, 0.1777, 0.4487], ["O", "4e", 0.26, 0.7183, 0.4327], ["O", "4e", 0.3836, 0.0504, 0.2697]], "relaxed_in": "r²SCAN", "starting_structure": "a guess, made by putting other elements into another crystal's structure, and relaxing or resizing it with learned potentials"}, "ground_state": {"method": "r²SCAN", "program": "our DFT code", "energy_above_hull_meV_per_atom": 0, "magnetic_order": "antiferromagnetic", "kind_of_order_is_decided_in_this_method": false}, "notes_on_the_results": {"notes": ["The remaining notes are on the crystal's structure and ground state.", "Its Eu has a moment of about 6 μB, which marks it as trivalent, or nearly so. The real trivalent ion has no moment in its ground state, since its orbital moment, which is left out here, cancels its spin. r²SCAN also puts its one empty majority-spin 4f level at or just above the Fermi level, which closes any real gap or makes it far too narrow.", "The magnetic order is undecided, since the lowest states are too close to rank with confidence.", "r²SCAN puts europium's filled 4f states too high, which often closes a gap. In that functional the crystal's electrons nearly fill whole bands, so the real one may well be a semiconductor."]}, "run_times": {"this_property": ["Our DFT code, r²SCAN single point with Bader charges (20 atoms, 336 k-points, spin-polarised): 10 min on 16 vCPUs (Intel Xeon)."]}}